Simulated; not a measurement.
{"formula": "K6Yb3P5S20", "space_group": "C2/c", "property": "a calculation that gave no result", "of": "relaxed structure and ground state", "method": {"name": "r²SCAN", "program": "VASP 6.6.1", "in_general": "The crystal is relaxed with density functional theory in VASP, a plane-wave PAW code, using r²SCAN, a meta-GGA functional, with spin. DFT starts from a learned potential's guess (PET-MAD or PET-OMat) where that lies near the starting structure, and from the starting structure too where the guess goes far. A few collinear magnetic orders are tried wherever a moment survives, and the relaxation keeps the starting symmetry unless such an order lowers it. All this is at 0 K, for perfectly ordered crystals, without zero-point energy, spin–orbit coupling, a Hubbard U or long-range dispersion forces. VASP gives the energies, forces and stresses, and our own optimiser moves the atoms and the cell, with the stress corrected for the finite cutoff."}, "notes": ["Its times may leave out other runs that it had begun."], "structure": {"relaxed_in": null, "starting_structure": "a measured one from the Crystallography Open Database", "before_relaxation": {"space_group": "C2/c", "cell": {"a": 27.12, "b": 12.551, "c": 25.193, "beta": 118.94}, "sites": [["K", "8f", 0.0308, 0.1786, 0.0217], ["K", "8f", 0.0686, 0.2107, 0.2303], ["K", "8f", 0.0722, 0.2054, 0.732], ["K", "8f", 0.1682, 0.3326, 0.577], ["K", "8f", 0.1779, 0.4018, 0.3624], ["K", "8f", 0.2178, 0.2899, 0.0736], ["Yb", "8f", 0.0141, 0.4903, 0.8775], ["Yb", "8f", 0.125, 0.0062, 0.4374], ["Yb", "8f", 0.2327, 0.0302, 0.2434], ["P", "8f", 0.0674, 0.2624, 0.4078], ["P", "8f", 0.0831, 0.2621, 0.9056], ["P", "8f", 0.1267, 0.4623, 0.69], ["P", "8f", 0.1697, 0.0006, 0.5947], ["P", "8f", 0.1773, 0.0278, 0.3362], ["S", "8f", 0.021, 0.1267, 0.3848], ["S", "8f", 0.0341, 0.1338, 0.8969], ["S", "8f", 0.0454, 0.356, 0.4604], ["S", "8f", 0.0503, 0.3509, 0.332], ["S", "8f", 0.0505, 0.3483, 0.8263], ["S", "8f", 0.0679, 0.3733, 0.6204], ["S", "8f", 0.0821, 0.4445, 0.2177], ["S", "8f", 0.0863, 0.3658, 0.9706], ["S", "8f", 0.0935, 0.0479, 0.5278], ["S", "8f", 0.0951, 0.0302, 0.3158], ["S", "8f", 0.1503, 0.2248, 0.4515], ["S", "8f", 0.1599, 0.2024, 0.9277], ["S", "8f", 0.163, 0.1311, 0.1393], ["S", "8f", 0.1736, 0.4496, 0.1634], ["S", "8f", 0.1819, 0.3695, 0.7601], ["S", "8f", 0.1911, 0.1003, 0.7954], ["S", "8f", 0.1958, 0.1628, 0.3013], ["S", "8f", 0.2087, 0.1166, 0.6585], ["S", "8f", 0.2154, 0.0325, 0.0523], ["S", "8f", 0.2264, 0.0249, 0.4279]]}}, "notes_on_the_results": {"notes": ["It was stopped before it finished."]}, "run_times": {"this_calculation": ["The learned potential PET-MAD, first guess at the structure, which DFT may not use (136 atoms): 44 s on 4 vCPUs (AMD EPYC).", "VASP, r²SCAN single point, unfinished, 2 runs (136 atoms, 3 k-points, spin-polarised, light settings): 6.0 h each on 16 vCPUs (Intel Xeon).", "Together these used 192 vCPU-hours."]}}